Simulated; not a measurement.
{"series": "dissociative adsorption, as the strain changes (reaction: Si₂H₆(g) → SiH₃* + SiH₃*; crystal: Si₀.₇₅Ge₀.₂₅; face: (001)-2×1; cover of the other sites: H; at the two atoms of one dimer (bare Si and bare Si))", "what_changes": "the strain", "about": "These values are gathered from the members' own records, and the series may have further members that aren't given here. A pair of members is compared in the methods that have both. The methods disagree on it if two put it in opposite orders, each by more than any stated margin, and it's otherwise too close to tell if one is within that margin. Signs are counted likewise. A percentage is null where the mean size is within the margin. Agreement between methods doesn't show that they're right.", "quantities": [{"quantity": "the barrier from the lowest earlier minimum on the surface to the saddle, in eV", "methods_and_checks": ["Plane-wave PAW DFT on slabs in the DFT code, with no zero-point terms. A learned potential proposed the structures, r²SCAN+rVV10 converged them, and any other method is a single point on those. This sort of step missed our check against measurements. Against 3 measured activation energies of hydrides' and HCl's sticking on Si(001) and Ge(001), with zero-point terms added and the lowest of our mechanisms for each, r²SCAN+rVV10 was off by 0.33 eV on average (98% of their mean size), and too low in each. On the same structures the error was 0.26 eV (77%) in HSE06-D3(BJ), 0.21 eV (62%) in rev-vdW-DF2, 0.19 eV (57%) in RPBE. An apparent activation energy of sticking is only a rough measure of the saddle's energy from the gas. RPBE has no dispersion term, so can put a state that dispersion binds, as it does a large adsorbed molecule, far too high. The methods' agreement is therefore also counted without it. A value “on a cluster” is a hybrid's on the slab, corrected to the named method on a cluster that is cut from it, and so isn't independent of that hybrid's."], "members": [{"member": "that of growth on Si", "r²SCAN+rVV10": 0.55, "CCSD(T) on a cluster": 0.74, "HSE06-D3(BJ)": 0.61, "rev-vdW-DF2": 0.55, "RPBE": 0.55, "ωB97M-V": 0.77}, {"member": "none", "r²SCAN+rVV10": 0.42, "CCSD(T) on a cluster": 0.47, "HSE06-D3(BJ)": 0.36, "rev-vdW-DF2": 0.39, "RPBE": 0.67, "ωB97M-V on a cluster": 0.42}], "agreement": {"margin": 0.03, "all methods but CCSD(T) on a cluster and RPBE and ωB97M-V on a cluster": {"on_each_member's_sign": {"agree": 2, "disagree": 0}, "on_each_pair's_order": {"agree": 1, "disagree": 0}}, "all methods": {"on_each_member's_sign": {"agree": 2, "disagree": 0}, "on_each_pair's_order": {"agree": 0, "disagree": 1}}, "HSE06-D3(BJ) against r²SCAN+rVV10": {"on_each_member's_sign": {"agree": 2, "disagree": 0}, "on_each_pair's_order": {"agree": 1, "disagree": 0}, "mean_difference": 0.0, "mean_absolute_difference_as_percent_of_the_mean_size": 12.4, "mean_absolute_difference_in_changes_between_members_as_percent_of_their_mean_size": 92.3}, "rev-vdW-DF2 against r²SCAN+rVV10": {"on_each_member's_sign": {"agree": 2, "disagree": 0}, "on_each_pair's_order": {"agree": 1, "disagree": 0}, "mean_difference": -0.015, "mean_absolute_difference_as_percent_of_the_mean_size": 3.1, "mean_absolute_difference_in_changes_between_members_as_percent_of_their_mean_size": 23.1}, "CCSD(T) on a cluster against r²SCAN+rVV10": {"on_each_member's_sign": {"agree": 2, "disagree": 0}, "on_each_pair's_order": {"agree": 1, "disagree": 0}, "mean_difference": 0.12, "mean_absolute_difference_as_percent_of_the_mean_size": 24.7, "mean_absolute_difference_in_changes_between_members_as_percent_of_their_mean_size": 107.7}, "RPBE against r²SCAN+rVV10": {"on_each_member's_sign": {"agree": 2, "disagree": 0}, "on_each_pair's_order": {"agree": 0, "disagree": 1}, "mean_difference": 0.125, "mean_absolute_difference_as_percent_of_the_mean_size": 25.8, "mean_absolute_difference_in_changes_between_members_as_percent_of_their_mean_size": 192.3}}}, {"quantity": "the largest rise on the whole way from the reactants to the products, any desorption included, in eV", "methods_and_checks": ["Plane-wave PAW DFT on slabs in the DFT code, with no zero-point terms. A learned potential proposed the structures, r²SCAN+rVV10 converged them, and any other method is a single point on those. This sort of step missed our check against measurements. Against 3 measured activation energies of hydrides' and HCl's sticking on Si(001) and Ge(001), with zero-point terms added and the lowest of our mechanisms for each, r²SCAN+rVV10 was off by 0.33 eV on average (98% of their mean size), and too low in each. On the same structures the error was 0.26 eV (77%) in HSE06-D3(BJ), 0.21 eV (62%) in rev-vdW-DF2, 0.19 eV (57%) in RPBE. An apparent activation energy of sticking is only a rough measure of the saddle's energy from the gas. RPBE has no dispersion term, so can put a state that dispersion binds, as it does a large adsorbed molecule, far too high. The methods' agreement is therefore also counted without it. A value “on a cluster” is a hybrid's on the slab, corrected to the named method on a cluster that is cut from it, and so isn't independent of that hybrid's."], "members": [{"member": "that of growth on Si", "r²SCAN+rVV10": 0.55, "CCSD(T) on a cluster": 0.74, "HSE06-D3(BJ)": 0.61, "rev-vdW-DF2": 0.55, "RPBE": 0.71, "ωB97M-V": 0.77}, {"member": "none", "r²SCAN+rVV10": 0.42, "CCSD(T) on a cluster": 0.47, "HSE06-D3(BJ)": 0.36, "rev-vdW-DF2": 0.39, "RPBE": 0.82, "ωB97M-V on a cluster": 0.42}], "agreement": {"margin": 0.03, "all methods but CCSD(T) on a cluster and RPBE and ωB97M-V on a cluster": {"on_each_member's_sign": {"agree": 2, "disagree": 0}, "on_each_pair's_order": {"agree": 1, "disagree": 0}}, "all methods": {"on_each_member's_sign": {"agree": 2, "disagree": 0}, "on_each_pair's_order": {"agree": 0, "disagree": 1}}, "HSE06-D3(BJ) against r²SCAN+rVV10": {"on_each_member's_sign": {"agree": 2, "disagree": 0}, "on_each_pair's_order": {"agree": 1, "disagree": 0}, "mean_difference": 0.0, "mean_absolute_difference_as_percent_of_the_mean_size": 12.4, "mean_absolute_difference_in_changes_between_members_as_percent_of_their_mean_size": 92.3}, "rev-vdW-DF2 against r²SCAN+rVV10": {"on_each_member's_sign": {"agree": 2, "disagree": 0}, "on_each_pair's_order": {"agree": 1, "disagree": 0}, "mean_difference": -0.015, "mean_absolute_difference_as_percent_of_the_mean_size": 3.1, "mean_absolute_difference_in_changes_between_members_as_percent_of_their_mean_size": 23.1}, "CCSD(T) on a cluster against r²SCAN+rVV10": {"on_each_member's_sign": {"agree": 2, "disagree": 0}, "on_each_pair's_order": {"agree": 1, "disagree": 0}, "mean_difference": 0.12, "mean_absolute_difference_as_percent_of_the_mean_size": 24.7, "mean_absolute_difference_in_changes_between_members_as_percent_of_their_mean_size": 107.7}, "RPBE against r²SCAN+rVV10": {"on_each_member's_sign": {"agree": 2, "disagree": 0}, "on_each_pair's_order": {"agree": 0, "disagree": 1}, "mean_difference": 0.28, "mean_absolute_difference_as_percent_of_the_mean_size": 57.7, "mean_absolute_difference_in_changes_between_members_as_percent_of_their_mean_size": 184.6}}}, {"quantity": "the saddle's energy from the gas, in eV", "methods_and_checks": ["Plane-wave PAW DFT on slabs in the DFT code, with no zero-point terms. A learned potential proposed the structures, r²SCAN+rVV10 converged them, and any other method is a single point on those. This sort of step missed our check against measurements. Against 3 measured activation energies of hydrides' and HCl's sticking on Si(001) and Ge(001), with zero-point terms added and the lowest of our mechanisms for each, r²SCAN+rVV10 was off by 0.33 eV on average (98% of their mean size), and too low in each. On the same structures the error was 0.26 eV (77%) in HSE06-D3(BJ), 0.21 eV (62%) in rev-vdW-DF2, 0.19 eV (57%) in RPBE. An apparent activation energy of sticking is only a rough measure of the saddle's energy from the gas. RPBE has no dispersion term, so can put a state that dispersion binds, as it does a large adsorbed molecule, far too high. The methods' agreement is therefore also counted without it. A value “on a cluster” is a hybrid's on the slab, corrected to the named method on a cluster that is cut from it, and so isn't independent of that hybrid's."], "members": [{"member": "that of growth on Si", "r²SCAN+rVV10": 0.09, "CCSD(T) on a cluster": 0.28, "HSE06-D3(BJ)": -0.03, "rev-vdW-DF2": 0.14, "RPBE": 0.71, "ωB97M-V": 0.19}, {"member": "none", "r²SCAN+rVV10": -0.02, "CCSD(T) on a cluster": 0.04, "HSE06-D3(BJ)": -0.27, "rev-vdW-DF2": -0.02, "RPBE": 0.82, "ωB97M-V on a cluster": -0.14}], "agreement": {"margin": 0.03, "all methods but CCSD(T) on a cluster and RPBE and ωB97M-V on a cluster": {"on_each_member's_sign": {"agree": 0, "disagree": 0, "too_close_to_tell": 2}, "on_each_pair's_order": {"agree": 1, "disagree": 0}}, "all methods": {"on_each_member's_sign": {"agree": 0, "disagree": 1, "too_close_to_tell": 1}, "on_each_pair's_order": {"agree": 0, "disagree": 1}}, "HSE06-D3(BJ) against r²SCAN+rVV10": {"on_each_member's_sign": {"agree": 0, "disagree": 0, "too_close_to_tell": 2}, "on_each_pair's_order": {"agree": 1, "disagree": 0}, "mean_difference": -0.185, "mean_absolute_difference_as_percent_of_the_mean_size": 336.4, "mean_absolute_difference_in_changes_between_members_as_percent_of_their_mean_size": 118.2}, "rev-vdW-DF2 against r²SCAN+rVV10": {"on_each_member's_sign": {"agree": 1, "disagree": 0, "too_close_to_tell": 1}, "on_each_pair's_order": {"agree": 1, "disagree": 0}, "mean_difference": 0.025, "mean_absolute_difference_as_percent_of_the_mean_size": 45.5, "mean_absolute_difference_in_changes_between_members_as_percent_of_their_mean_size": 45.5}, "CCSD(T) on a cluster against r²SCAN+rVV10": {"on_each_member's_sign": {"agree": 1, "disagree": 0, "too_close_to_tell": 1}, "on_each_pair's_order": {"agree": 1, "disagree": 0}, "mean_difference": 0.125, "mean_absolute_difference_as_percent_of_the_mean_size": 227.3, "mean_absolute_difference_in_changes_between_members_as_percent_of_their_mean_size": 118.2}, "RPBE against r²SCAN+rVV10": {"on_each_member's_sign": {"agree": 1, "disagree": 0, "too_close_to_tell": 1}, "on_each_pair's_order": {"agree": 0, "disagree": 1}, "mean_difference": 0.73, "mean_absolute_difference_as_percent_of_the_mean_size": 1327.3, "mean_absolute_difference_in_changes_between_members_as_percent_of_their_mean_size": 200.0}}}, {"quantity": "the adsorption energy, in eV", "methods_and_checks": ["Plane-wave PAW DFT on slabs in the DFT code, with no zero-point terms. A learned potential proposed the structures, r²SCAN+rVV10 converged them, and any other method is a single point on those. This sort of step missed our check against measurements. Against 3 measured activation energies of hydrides' and HCl's sticking on Si(001) and Ge(001), with zero-point terms added and the lowest of our mechanisms for each, r²SCAN+rVV10 was off by 0.33 eV on average (98% of their mean size), and too low in each. On the same structures the error was 0.26 eV (77%) in HSE06-D3(BJ), 0.21 eV (62%) in rev-vdW-DF2, 0.19 eV (57%) in RPBE. An apparent activation energy of sticking is only a rough measure of the saddle's energy from the gas. RPBE has no dispersion term, so can put a state that dispersion binds, as it does a large adsorbed molecule, far too high. The methods' agreement is therefore also counted without it. A value “on a cluster” is a hybrid's on the slab, corrected to the named method on a cluster that is cut from it, and so isn't independent of that hybrid's."], "members": [{"member": "that of growth on Si", "r²SCAN+rVV10": -0.45, "CCSD(T) on a cluster": -0.46, "HSE06-D3(BJ)": -0.64, "rev-vdW-DF2": -0.41, "RPBE": 0.16, "ωB97M-V": -0.58}, {"member": "none", "r²SCAN+rVV10": -0.44, "CCSD(T) on a cluster": -0.43, "HSE06-D3(BJ)": -0.63, "rev-vdW-DF2": -0.41, "RPBE": 0.15, "ωB97M-V on a cluster": -0.56}], "agreement": {"margin": 0.03, "all methods but CCSD(T) on a cluster and RPBE and ωB97M-V on a cluster": {"on_each_member's_sign": {"agree": 2, "disagree": 0}, "on_each_pair's_order": {"agree": 0, "disagree": 0, "too_close_to_tell": 1}}, "all methods": {"on_each_member's_sign": {"agree": 0, "disagree": 2}, "on_each_pair's_order": {"agree": 0, "disagree": 0, "too_close_to_tell": 1}}, "HSE06-D3(BJ) against r²SCAN+rVV10": {"on_each_member's_sign": {"agree": 2, "disagree": 0}, "on_each_pair's_order": {"agree": 0, "disagree": 0, "too_close_to_tell": 1}, "mean_difference": -0.19, "mean_absolute_difference_as_percent_of_the_mean_size": 42.7, "mean_absolute_difference_in_changes_between_members_as_percent_of_their_mean_size": null}, "rev-vdW-DF2 against r²SCAN+rVV10": {"on_each_member's_sign": {"agree": 2, "disagree": 0}, "on_each_pair's_order": {"agree": 0, "disagree": 0, "too_close_to_tell": 1}, "mean_difference": 0.035, "mean_absolute_difference_as_percent_of_the_mean_size": 7.9, "mean_absolute_difference_in_changes_between_members_as_percent_of_their_mean_size": null}, "CCSD(T) on a cluster against r²SCAN+rVV10": {"on_each_member's_sign": {"agree": 2, "disagree": 0}, "on_each_pair's_order": {"agree": 0, "disagree": 0, "too_close_to_tell": 1}, "mean_difference": 0.0, "mean_absolute_difference_as_percent_of_the_mean_size": 2.2, "mean_absolute_difference_in_changes_between_members_as_percent_of_their_mean_size": null}, "RPBE against r²SCAN+rVV10": {"on_each_member's_sign": {"agree": 0, "disagree": 2}, "on_each_pair's_order": {"agree": 0, "disagree": 0, "too_close_to_tell": 1}, "mean_difference": 0.6, "mean_absolute_difference_as_percent_of_the_mean_size": 134.8, "mean_absolute_difference_in_changes_between_members_as_percent_of_their_mean_size": null}}}, {"quantity": "the reaction energy, in eV", "methods_and_checks": ["Plane-wave PAW DFT on slabs in the DFT code, with no zero-point terms. A learned potential proposed the structures, r²SCAN+rVV10 converged them, and any other method is a single point on those. This sort of step missed our check against measurements. Against 3 measured activation energies of hydrides' and HCl's sticking on Si(001) and Ge(001), with zero-point terms added and the lowest of our mechanisms for each, r²SCAN+rVV10 was off by 0.33 eV on average (98% of their mean size), and too low in each. On the same structures the error was 0.26 eV (77%) in HSE06-D3(BJ), 0.21 eV (62%) in rev-vdW-DF2, 0.19 eV (57%) in RPBE. An apparent activation energy of sticking is only a rough measure of the saddle's energy from the gas. RPBE has no dispersion term, so can put a state that dispersion binds, as it does a large adsorbed molecule, far too high. The methods' agreement is therefore also counted without it. A value “on a cluster” is a hybrid's on the slab, corrected to the named method on a cluster that is cut from it, and so isn't independent of that hybrid's."], "members": [{"member": "that of growth on Si", "r²SCAN+rVV10": -2.65, "CCSD(T) on a cluster": -2.75, "HSE06-D3(BJ)": -2.85, "rev-vdW-DF2": -2.45, "RPBE": -1.85, "ωB97M-V": -2.78}, {"member": "none", "r²SCAN+rVV10": -2.67, "CCSD(T) on a cluster": -2.74, "HSE06-D3(BJ)": -2.87, "rev-vdW-DF2": -2.48, "RPBE": -1.89, "ωB97M-V on a cluster": -2.79}], "agreement": {"margin": 0.03, "all methods but CCSD(T) on a cluster and RPBE and ωB97M-V on a cluster": {"on_each_member's_sign": {"agree": 2, "disagree": 0}, "on_each_pair's_order": {"agree": 0, "disagree": 0, "too_close_to_tell": 1}}, "all methods": {"on_each_member's_sign": {"agree": 2, "disagree": 0}, "on_each_pair's_order": {"agree": 0, "disagree": 0, "too_close_to_tell": 1}}, "HSE06-D3(BJ) against r²SCAN+rVV10": {"on_each_member's_sign": {"agree": 2, "disagree": 0}, "on_each_pair's_order": {"agree": 0, "disagree": 0, "too_close_to_tell": 1}, "mean_difference": -0.2, "mean_absolute_difference_as_percent_of_the_mean_size": 7.5, "mean_absolute_difference_in_changes_between_members_as_percent_of_their_mean_size": null}, "rev-vdW-DF2 against r²SCAN+rVV10": {"on_each_member's_sign": {"agree": 2, "disagree": 0}, "on_each_pair's_order": {"agree": 0, "disagree": 0, "too_close_to_tell": 1}, "mean_difference": 0.195, "mean_absolute_difference_as_percent_of_the_mean_size": 7.3, "mean_absolute_difference_in_changes_between_members_as_percent_of_their_mean_size": null}, "CCSD(T) on a cluster against r²SCAN+rVV10": {"on_each_member's_sign": {"agree": 2, "disagree": 0}, "on_each_pair's_order": {"agree": 0, "disagree": 0, "too_close_to_tell": 1}, "mean_difference": -0.085, "mean_absolute_difference_as_percent_of_the_mean_size": 3.2, "mean_absolute_difference_in_changes_between_members_as_percent_of_their_mean_size": null}, "RPBE against r²SCAN+rVV10": {"on_each_member's_sign": {"agree": 2, "disagree": 0}, "on_each_pair's_order": {"agree": 0, "disagree": 0, "too_close_to_tell": 1}, "mean_difference": 0.79, "mean_absolute_difference_as_percent_of_the_mean_size": 29.7, "mean_absolute_difference_in_changes_between_members_as_percent_of_their_mean_size": null}}}]}